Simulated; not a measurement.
{"formula": "AgZn6Ga", "space_group": "R-3", "property": "relaxed structure and formation energy", "method": {"name": "r²SCAN", "program": "dft", "known_error": "On alloys and other crystals with few anions or none in our tests, it missed measured formation enthalpies by 0.05 eV per atom and volumes by 1.5% on average. Its competing phases and elements may have used any of our builds. Put on one zero, their energies agreed within 0.13 meV per atom in nine of ten, but about one magnetic run in fifty ended in another state."}, "notes": ["The hull is built from a list of measured and predicted phases of these elements, in the same method. Most of those were relaxed by a learned potential and then loosely by DFT, which in a few left the potential's cell as it was.", "In our tests the cohesive energies of 22 transition metals missed by 0.4 eV per atom on average, and a compound carries its elements' errors in proportion.", "The states at the Fermi level are averaged over about 0.1 eV.", "The formation energy is relative to fcc Ag, hcp Zn and α-Ga.", "Our list of phases has no other structure of this formula, so none was compared."], "values": {"formation_energy_eV_per_atom": 0.031, "energy_above_hull_meV_per_atom": 55, "cohesive_energy_eV_per_atom": 1.79, "band_gap_eV": 0.0, "states_at_fermi_level_per_eV_per_atom": 0.25, "unenhanced_sommerfeld_coefficient_mJ_per_K2_per_mol_of_atoms": 0.59, "density_g_per_cm3": 7.8, "volume_Å3_per_atom": 15.16, "magnetic_order": "none", "dimensions_of_bonding": 3, "is_polar": false, "nearest_neighbours_Å": {"Zn–Zn": 2.55, "Zn–Ga": 2.69, "Ag–Zn": 2.72}, "neighbours": {"Ag": "12 Zn (6 at 2.72 and 6 at 2.86 Å) [distorted icosahedron]", "Zn": "8 Zn at 2.55 to 2.96 Å, 2 Ga at 2.69 and 2.90 Å and 2 Ag at 2.72 and 2.86 Å", "Ga": "12 Zn (6 at 2.69 and 6 at 2.90 Å) [distorted icosahedron]"}, "shortest_distances_of_other_pairs_Å": {"Ag–Ga": 3.9}, "lowest_mixture_of_other_formulas": [{"formula": "AgZn5", "space_group": "P-62m", "share_of_atoms": 0.75, "formation_energy_eV_per_atom": -0.032, "structure_is_from": "OQMD"}, {"formula": "Ga", "share_of_atoms": 0.125}, {"formula": "Zn", "share_of_atoms": 0.125}], "energy_above_that_mixture_meV_per_atom": 55}, "structure": {"cell": {"a": 7.337, "c": 7.805}, "sites": [["Ag", "3a", 0, 0, 0], ["Zn", "18f", 0.0023, 0.29, 0.2465], ["Ga", "3b", 0, 0, 0.5]], "relaxed_in": "r²SCAN", "before_relaxation": {"source": "a calculated one from the Alexandria database", "space_group": "P-1", "cell": {"a": 5.03, "b": 5.06, "c": 5.113, "alpha": 96.3, "beta": 97.27, "gamma": 94.29}, "sites": [["Ag", "1a", 0, 0, 0], ["Zn", "2i", 0.0419, 0.4676, 0.7529], ["Zn", "2i", 0.2512, 0.9599, 0.5327], ["Zn", "2i", 0.4759, 0.751, 0.0329], ["Ga", "1h", 0.5, 0.5, 0.5]]}}, "notes_on_the_results": {"notes": ["DFT reaches this structure both by itself and after a learned potential has taken the relaxation's first steps. No distortion of lower symmetry was looked for, except any that an order of spins or orbitals brings, so the crystal may be unstable against one.", "The crystal's relaxation began in space group P-1 with 8 atoms in the primitive cell, and ended within 0.03 Å of the higher symmetry of space group R-3.", "No lower state came from starting with parallel spins."]}, "run_times": {"relaxation_and_ground_state": ["The learned potential PET-MAD, first guess at the structure, which DFT may not use (8 atoms): 11 s on 4 vCPUs (AMD EPYC).", "r²SCAN single point, 3 runs (8 atoms): from 16 s to 18 s (both of those: 90 k-points, spin-polarised) on 4 vCPUs (AMD EPYC), summing to 51 s.", "r²SCAN single point, 2 runs (8 atoms, 280 k-points, spin-polarised, light settings): 6 to 8 s each on 16 vCPUs (AMD EPYC).", "r²SCAN relaxation, 3 runs (8 atoms): from 10 s (126 k-points, 7 steps) to 41 s (770 k-points, 8 steps) on 16 vCPUs (AMD EPYC), summing to 76 s.", "r²SCAN single point with band energies (8 atoms, 392 k-points, bands at 985 k-points): 15 s on 16 vCPUs (AMD EPYC).", "Together these used 32 vCPU-minutes."]}}